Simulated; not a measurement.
{"subject": "Diffusion of one Pd adatom at a close-packed step of Pd(100)", "series": ["Adatoms at a close-packed step of Pd(100), in which the adatom changes", "Pd adatoms at a close-packed step of metals' fcc (100) faces, in which the substrate's metal changes", "Metals' own adatoms at a close-packed step of metals' fcc (100) faces, in which the metal changes"], "substrate": "The cell has Pd₈₀ and one adatom, in 10.96 × 12.56 Å at 84°, and is 23.5 Å high. It was cut from the fcc crystal (a = 3.875 Å in PBEsol), with close-packed rows along x, and its lowest 40 atoms are held. The slab is the vicinal (9 1 1) face, whose straight steps have no kinks and lie only four or five rows apart. The clean slab was relaxed in each semilocal method, also from one random shake, which found nothing lower by over 0.02 eV. No other reconstruction was tried, whatever the real face does.", "method": {"PBEsol": "Plane-wave PAW in the DFT code, with a cutoff of 420 eV (the middle of a smooth one), 3 × 3 k-points centred on Γ, Gaussian smearing of 0.15 eV extrapolated to zero, and a dipole correction. Sites and saddles were run without spin, unless a test of each found a lower magnetic state. Each site and saddle is converged to 0.03 eV/Å on DFT's own forces, and each saddle's DFT curvature along its path is negative or nearly zero, unless a doubt says otherwise. Forces had an SCF tolerance of 1e-6 eV an atom, which is looser than the default. Each energy had the default, and the program's search for lower electronic states. In a magnetic slab that search keeps the order of the slab's moments.", "r²SCAN+rVV10": "Converged in the same way at its own lattice constant (+0.4%), with a cutoff of 450 eV. Its points began at PBEsol's, and it had no search of its own for other sites or paths.", "RPBE": "Converged in the same way at its own lattice constant (+2.7%), with a cutoff of 420 eV. Its points began at PBEsol's, and it had no search of its own for other sites or paths.", "search": "The learned potential PET-MAD-S v1.6.0, corrected to this case's 25 PBEsol points, proposed the structures. From 20 unlike places it found 4 sites and traced 6 paths between sites, and 1 exchange with one surface atom, of which DFT followed the lowest if it came within about 0.6 eV of the hops. Every energy here is DFT's, but which sites a saddle joins, and the stability of each point in other directions, rest on that corrected potential.", "left_out": "The energies have no zero-point or thermal part, and no spin–orbit coupling. The cell is neutral, and the surface has no defects but those named."}, "known_errors": ["Against 5 measured barriers along steps, r²SCAN+rVV10's median error is 35% (0.27 eV), and against 10 measured Ehrlich–Schwoebel barriers it is 0.15 eV (120% of their mean size), with 0.68 eV the worst. PBEsol's are 39% and 136%, and RPBE's 30% and 98%. Always guessing the median measured value would err by 18% and 0.05 eV (44%), so both miss our marks. It was noticed afterwards that one measured descent probably counts from a trap at the step's brink. Counted so, r²SCAN+rVV10's median error falls to 0.10 eV (85%), which still misses. Real steps have kinks, at which descent can be easier. On flat faces, mostly of metals, r²SCAN+rVV10's barriers have a median error of 26% against 87 measurements, which misses our mark of 20%.", "Against 26 measured adsorption energies of metal atoms, nearly all on metals, r²SCAN+rVV10's median error is 26% (0.53 eV; always guessing the measured median gives 15%), and it binds too strongly in 21. That misses our mark of 10%.", "A harder search from other starts, begun on another potential, was made for 7 random cases of this sort (1 slower one had not ended, and may do worse). It changed none of 27 barriers by over 0.03 eV, and 1 more had a value in only one of the searches. Rearranged structures are only met by chance, and it met one over 0.1 eV below the usual search's lowest in none of those cases.", "In 4 random cases at steps, one more layer with a finer k-mesh and more vacuum changed barriers by a mean of 0.02 eV (4% of their mean size) and at most 0.05 eV, and adsorption energies by a mean of 0.01 eV (1% or less of their mean size) and at most 0.01 eV. It changed one case's Ehrlich–Schwoebel barriers by more, from +0.09 to -0.06 eV by a hop, and from -0.07 to -0.16 by exchange. Wider terraces weren't tried. "], "meanings": "An adsorption energy is from the clean slab and the free atom, and is negative where the atom binds. The terrace's hop runs along the step, between the first and second rows behind the edge's own. A barrier for descending counts from the lowest site at the brink, or from the terrace's if the brink has none. An Ehrlich–Schwoebel barrier is the descent's saddle less that of the terrace's hop. In an exchange the adatom takes the place of an atom of the edge, and pushes it out to the step's foot. Exchange on the terrace and along the foot isn't covered, though on some (100) faces it is the terrace's easier move.", "doubts": ["Some of these results are doubtful; see the notes after them."], "energies_eV": {"barrier for hopping on the terrace": {"PBEsol": 0.833, "r²SCAN+rVV10": 0.806, "RPBE": 0.661}, "barrier for hopping along the step's foot": {"PBEsol": 0.515, "r²SCAN+rVV10": 0.494, "RPBE": 0.41}, "barrier for descending by a hop": {"PBEsol": 1.123, "r²SCAN+rVV10": 1.152, "RPBE": 0.874}, "Ehrlich–Schwoebel barrier, by a hop": {"PBEsol": 0.314, "r²SCAN+rVV10": 0.382, "RPBE": 0.219}, "barrier for descending by exchange": {"PBEsol": 0.919, "r²SCAN+rVV10": 0.877, "RPBE": 0.796}, "Ehrlich–Schwoebel barrier, by exchange": {"PBEsol": 0.111, "r²SCAN+rVV10": 0.107, "RPBE": 0.142}, "energy at the step's foot, from the terrace": {"PBEsol": -0.347, "r²SCAN+rVV10": -0.368, "RPBE": -0.245}, "adsorption energy at the step's foot": {"PBEsol": -4.095, "r²SCAN+rVV10": -4.105, "RPBE": -2.839}}, "agreement_between_methods": ["The barrier for hopping along the step's foot spans 0.105 eV among these 3 methods, or 22% of their mean size.", "The adsorption energy at the step's foot spans 1.266 eV among these 3 methods, or 34% of their mean size.", "Of descent by a hop and descent by exchange, descent by exchange is lower in PBEsol, r²SCAN+rVV10 and RPBE.", "They agree on the sign of each energy that more than one of them gives."], "rates_per_second": {"about": "At 25, 100, 250 and 400 °C, for crossing one copy of that saddle from the site that its barrier counts from, by transition-state theory with no tunnelling or recrossing. Every method takes PBEsol's prefactors, which treat the adatom alone, on a held slab, as a quantum harmonic oscillator. The prefactors haven't been checked against measurements, and an error of 0.1 eV in a barrier changes a rate 49-fold at 25 °C and 5.6-fold at 400 °C.", "hopping on the terrace": {"prefactor": "2.8e12, 2.8e12, 2.8e12, 2.8e12 (from vibrations of 3.2, 3.2 and 4.4 THz at the site, and 3.4 and 4.7 THz across the saddle)", "PBEsol": "2.4e-2, 1.6e1, 2.7e4, 1.6e6", "r²SCAN+rVV10": "6.8e-2, 3.7e1, 4.9e4, 2.6e6", "RPBE": "1.9e1, 3.4e3, 1.2e6, 3.2e7", "fastest_over_slowest": "8.1e2, 2.1e2, 45, 19"}, "hopping along the step's foot": {"prefactor": "3.5e12, 3.5e12, 3.5e12, 3.5e12 (from vibrations of 3.0, 3.5 and 4.3 THz at the site, and 2.7 and 4.7 THz across the saddle)", "PBEsol": "6.9e3, 3.9e5, 3.8e7, 4.9e8", "r²SCAN+rVV10": "1.6e4, 7.4e5, 6.1e7, 7.0e8", "RPBE": "4.1e5, 1.0e7, 3.9e8, 3.0e9", "fastest_over_slowest": "60, 26, 10, 6.1"}, "descending by a hop": {"prefactor": "3.0e12, 3.0e12, 3.0e12, 3.0e12 (from vibrations of 3.2, 3.2 and 4.4 THz at the site, and 3.3 and 4.7 THz across the saddle)", "PBEsol": "3.2e-7, 2.1e-3, 4.6e1, 1.2e4", "r²SCAN+rVV10": "1.0e-7, 8.4e-4, 2.4e1, 7.2e3", "RPBE": "5.1e-3, 4.8e0, 1.1e4, 8.6e5", "fastest_over_slowest": "5.0e4, 5.7e3, 4.8e2, 1.2e2"}, "descending by exchange": {"prefactor": "2.8e12, 2.8e12, 2.8e12, 2.8e12 (assumed to be that for hopping on the terrace, so these rates may be tenfold off or more)", "PBEsol": "8.3e-4, 1.1e0, 4.0e3, 3.7e5", "r²SCAN+rVV10": "4.3e-3, 4.1e0, 1.0e4, 7.7e5", "RPBE": "1.0e-1, 5.0e1, 6.1e4, 3.1e6", "fastest_over_slowest": "1.2e2, 46, 15, 8.3"}}, "sites_and_saddles_in_PBEsol": {"terrace site": {"nearest_neighbours_A": "2 Pd at 2.59, 2 Pd at 2.60", "distance_beyond_the_edge's_row_A": -4.04, "height_over_the_edge's_row_A": 1.73, "most_displaced_atom_of_the_slab": "Pd, by 0.07 Å", "adatom's_Bader_charge_e": 0.0, "adatom's_Hirshfeld_moment_muB": 0.0, "change_in_the_work_function_eV": -0.16, "atoms_around_the_adatom_A": "Pd 0.00 0.00 0.00; Pd -1.42 -1.14 -1.84; Pd 1.42 -1.14 -1.84; Pd -1.41 1.64 -1.44; Pd 1.41 1.64 -1.44; Pd 0.00 0.53 -3.50"}, "saddle on the terrace": {"energy_over_the_terrace_site_eV": 0.833, "nearest_neighbours_A": "1 Pd at 2.47, 1 Pd at 2.48", "distance_beyond_the_edge's_row_A": -4.03, "height_over_the_edge's_row_A": 1.98, "most_displaced_atom_of_the_slab": "Pd, by 0.15 Å", "adatom's_Bader_charge_e": 0.02, "adatom's_Hirshfeld_moment_muB": 0.0, "change_in_the_work_function_eV": -0.2, "adatom's_rough_share_of_the_motion_along_the_path": 0.94, "atoms_around_the_adatom_A": "Pd 0.00 0.00 0.00; Pd 0.00 -1.19 -2.17; Pd 0.00 1.77 -1.74; Pd -2.72 -1.07 -2.05; Pd 2.72 1.62 -1.65; Pd 2.72 -1.08 -2.05; Pd -2.72 1.62 -1.66; Pd -1.37 0.56 -3.75; Pd 1.37 0.56 -3.75"}, "site at the brink": {"energy_over_the_terrace_site_eV": 0.025, "nearest_neighbours_A": "2 Pd at 2.59, 2 Pd at 2.60", "distance_beyond_the_edge's_row_A": -1.32, "height_over_the_edge's_row_A": 1.7, "most_displaced_atom_of_the_slab": "Pd, by 0.07 Å", "adatom's_Bader_charge_e": -0.01, "adatom's_Hirshfeld_moment_muB": 0.0, "change_in_the_work_function_eV": -0.15, "atoms_around_the_adatom_A": "Pd 0.00 0.00 0.00; Pd -1.42 -1.14 -1.85; Pd 1.42 -1.14 -1.85; Pd 1.40 1.62 -1.47; Pd -1.40 1.62 -1.47; Pd 0.00 0.57 -3.51"}, "saddle of the descent by a hop": {"energy_over_the_terrace_site_eV": 1.148, "nearest_neighbours_A": "2 Pd at 2.48", "distance_beyond_the_edge's_row_A": 0.7, "height_over_the_edge's_row_A": 1.85, "most_displaced_atom_of_the_slab": "Pd, by 0.11 Å", "adatom's_Bader_charge_e": 0.02, "adatom's_Hirshfeld_moment_muB": 0.0, "change_in_the_work_function_eV": -0.21, "adatom's_rough_share_of_the_motion_along_the_path": 0.98, "atoms_around_the_adatom_A": "Pd 0.00 0.00 0.00; Pd -1.48 -0.40 -1.95; Pd 1.48 -0.40 -1.95; Pd 0.00 1.37 -3.37; Pd 1.38 -3.06 -2.29; Pd -1.38 -3.06 -2.29"}, "saddle of the descent by exchange": {"energy_over_the_terrace_site_eV": 0.944, "nearest_neighbours_A": "1 Pd at 2.47, 1 Pd at 2.48, 1 Pd at 2.51, 1 Pd at 2.74, 1 Pd at 2.81", "distance_beyond_the_edge's_row_A": -0.88, "height_over_the_edge's_row_A": 0.99, "most_displaced_atom_of_the_slab": "Pd, by 1.28 Å, with its neighbours 1 Pd at 2.48, 1 Pd at 2.50, 1 Pd at 2.63, 1 Pd at 2.69 Å", "adatom's_Bader_charge_e": -0.01, "adatom's_Hirshfeld_moment_muB": 0.0, "change_in_the_work_function_eV": -0.04, "adatom's_rough_share_of_the_motion_along_the_path": 0.5, "atoms_around_the_adatom_A": "Pd 0.00 0.00 0.00; Pd -0.97 -1.92 -1.21; Pd -1.14 2.17 -0.37; Pd 2.10 1.11 -0.82; Pd 1.88 -1.64 -1.14; Pd 0.50 0.02 -2.76; Pd -2.15 0.03 -2.78; Pd 0.54 2.73 -2.31; Pd -3.56 1.08 -0.83; Pd -3.63 -1.63 -1.20"}, "site at the step's foot": {"energy_over_the_terrace_site_eV": -0.347, "nearest_neighbours_A": "2 Pd at 2.59, 2 Pd at 2.66, 1 Pd at 2.70", "distance_beyond_the_edge's_row_A": 2.75, "height_over_the_edge's_row_A": -0.08, "most_displaced_atom_of_the_slab": "Pd, by 0.11 Å", "adatom's_Bader_charge_e": 0.0, "adatom's_Hirshfeld_moment_muB": 0.0, "change_in_the_work_function_eV": -0.06, "atoms_around_the_adatom_A": "Pd 0.00 0.00 0.00; Pd 1.43 -0.98 -1.92; Pd -1.43 -0.98 -1.92; Pd 1.39 1.74 -1.46; Pd -1.39 1.74 -1.46; Pd 0.00 -2.68 -0.33; Pd 0.00 0.63 -3.59; Pd -2.74 -2.72 -0.33; Pd 2.74 -2.72 -0.33"}, "saddle along the step's foot": {"energy_over_the_terrace_site_eV": 0.168, "nearest_neighbours_A": "1 Pd at 2.48, 1 Pd at 2.69, 2 Pd at 2.73", "distance_beyond_the_edge's_row_A": 2.42, "height_over_the_edge's_row_A": 0.28, "most_displaced_atom_of_the_slab": "Pd, by 0.25 Å", "adatom's_Bader_charge_e": 0.01, "adatom's_Hirshfeld_moment_muB": 0.0, "change_in_the_work_function_eV": -0.07, "adatom's_rough_share_of_the_motion_along_the_path": 0.92, "atoms_around_the_adatom_A": "Pd 0.00 0.00 0.00; Pd 0.00 -0.66 -2.39; Pd 0.00 2.06 -1.74; Pd 1.35 -2.28 -0.63; Pd -1.35 -2.29 -0.63; Pd 2.74 -0.55 -2.15; Pd -2.74 -0.55 -2.15; Pd 2.73 2.10 -1.78; Pd -2.73 2.10 -1.78"}}, "clean_surface": {"work_function_eV": {"PBEsol": 5.15, "r²SCAN+rVV10": 5.07, "RPBE": 4.82}, "largest_Hirshfeld_moment_of_an_atom_muB": {"PBEsol": 0.0, "r²SCAN+rVV10": 0.48, "RPBE": 0.33}}, "free_atom": {"moment_muB": {"PBEsol": 0.0, "r²SCAN+rVV10": 0.0, "RPBE": 0.0}}, "notes_on_the_results": {"doubts": ["The clean slab is magnetic in r²SCAN+rVV10 (up to 0.48 μB on an atom) and RPBE (up to 0.33 μB on an atom), but not in PBEsol. That magnetism may be an error of the functional, which its values then carry."]}, "run_times": ["r²SCAN+rVV10 relaxation of a bulk metal in the DFT code (1 atoms): 9 s on 8 vCPUs (AMD EPYC).", "r²SCAN+rVV10 relaxation of a clean slab (80 atoms): 90 s on one H100.", "PBEsol relaxation of a bulk metal in the DFT code (1 atoms): 7 s on 8 vCPUs (AMD EPYC).", "PBEsol relaxation of a clean slab, 2 runs (80 atoms): 15 to 28 s each on one H100.", "search for sites and paths on the learned potential PET-MAD-S v1.6.0 (81 atoms): 282 s on 8 vCPUs (Intel Xeon).", "PBEsol single points that steer the search in the DFT code, 6 runs (81 atoms): 12 to 23 s each on one H100.", "search for sites and paths on the learned potential PET-MAD-S v1.6.0, corrected to the DFT points so far, 2 runs (81 atoms): 343 to 369 s each on 8 vCPUs (AMD EPYC, Intel Xeon).", "PBEsol points that settle a minimum, and its search for lower states, in the DFT code, 3 runs (81 atoms): 31 to 44 s each on one H100.", "PBEsol points that settle a saddle, and its search for lower states, in the DFT code, 4 runs (81 atoms): 33 to 38 s each on one H100.", "PBEsol single point of a clean slab, with the search for lower states, in the DFT code (80 atoms): 31 s on one H100.", "PBEsol states of a free atom in the DFT code (1 atoms): 14 s on 8 vCPUs (AMD EPYC).", "PBEsol single points for the adatom's vibrations in the DFT code, 6 runs (81 atoms): 19 to 29 s each on one H100.", "r²SCAN+rVV10 single point of a clean slab, with the search for lower states, in the DFT code (80 atoms): 29 s on one H100.", "r²SCAN+rVV10 states of a free atom in the DFT code (1 atoms): 108 s on 8 vCPUs (AMD EPYC).", "r²SCAN+rVV10 points that settle a minimum, and its search for lower states, in the DFT code, 3 runs (81 atoms): 35 to 48 s each on one H100.", "r²SCAN+rVV10 points that settle a saddle, and its search for lower states, in the DFT code, 4 runs (81 atoms): 49 to 59 s each on one H100.", "RPBE relaxation of a bulk metal in the DFT code (1 atoms): 12 s on 8 vCPUs (AMD EPYC).", "RPBE relaxation of a clean slab, 2 runs (80 atoms): 16 to 27 s each on one H100.", "RPBE single point of a clean slab, with the search for lower states, in the DFT code (80 atoms): 23 s on one H100.", "RPBE states of a free atom in the DFT code (1 atoms): 18 s on 8 vCPUs (AMD EPYC).", "RPBE points that settle a minimum, and its search for lower states, in the DFT code, 3 runs (81 atoms): 42 to 52 s each on one H100.", "RPBE points that settle a saddle, and its search for lower states, in the DFT code, 4 runs (81 atoms): 40 to 49 s each on one H100."]}